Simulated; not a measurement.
{"formula": "NaSn2VBr8", "space_group": "P2/m", "property": "effective masses", "method": {"name": "r²SCAN+U+rVV10 without spin–orbit coupling or phonons, as the bare bands' conductivity masses, averaged over each edge's carriers at 300 K", "program": "The DFT code and BoltzTraP2 26.3.1"}, "notes": ["A carrier's mass is the harmonic mean over directions.", "The distance to the next band is the least at one k-point, among the states within 0.1 eV of the edge.", "The moments are held in their order, which a real crystal may have lost at 300 K. Another order, even of nearly the same energy, can halve or double a heavy mass.", "Values are capped at 50 mₑ. A heavier mass is only rough, and the interpolation's noise can make it far too light.", "These masses can depend strongly on the U, and with the same U two codes differed by a quarter in one of our tests. Real carriers in such a crystal may hop as small polarons, which are left out.", "The remaining notes are on the crystal's structure and ground state.", "In our tests on five chlorides and bromides, the gap in r²SCAN with a U was up to 1.5 eV too narrow.", "r²SCAN+U+rVV10 can choose the wrong magnetic order, or give one to a crystal that really has none."], "caution": "Some of these results are doubtful; see the notes after them.", "structure": {"cell": {"a": 6.479, "b": 8.123, "c": 6.975, "beta": 92.6}, "sites": [["Na", "1a", 0, 0, 0], ["Sn", "2l", 0.5, 0.2609, 0.5], ["V", "1b", 0, 0.5, 0], ["Br", "2m", 0.266, 0, 0.6475], ["Br", "2n", 0.1938, 0.5, 0.695], ["Br", "4o", 0.2411, 0.2717, 0.1372]], "relaxed_in": "r²SCAN+U+rVV10 (U = 1 eV on V)", "starting_structure": "a calculated one from the Alexandria database"}, "values": {"electron_mass_mₑ": 5.0, "electron_masses_by_direction_mₑ": {"along c": 1.7, "normal to the bc plane": "over 50", "along b": "over 50"}, "electron_density_of_states_mass_mₑ": 6.0, "effective_density_of_conduction_states_at_300_K_per_cm3": 3.6e+20, "distance_to_the_next_conduction_band_of_its_spin_eV": 0.98, "hole_mass_mₑ": 0.96, "hole_masses_by_direction_mₑ": {"at 13° from the normal to the ab plane": 0.47, "at 13° from a": 1.4, "along b": 3.3}, "hole_density_of_states_mass_mₑ": 1.2, "effective_density_of_valence_states_at_300_K_per_cm3": 3.4e+19, "distance_to_the_next_valence_band_of_its_spin_eV": 0.17}, "ground_state": {"method": "r²SCAN+U+rVV10", "program": "dft", "energy_above_hull_meV_per_atom": 67, "magnetic_order": "antiferromagnetic"}, "notes_on_the_results": {"notes": ["Electrons: 1.71 mₑ along c, 73 normal to the bc plane and 330 along b, with a harmonic mean of 5.00. Their density-of-states mass, with all bands and valleys, is 5.95 mₑ. At the edge's own wavevector, the next band of its spin lies 1.06 eV higher. Among the states within 0.1 eV of the edge, that vertical distance falls to about 0.98 eV.", "The gap of these bands, 0.75 eV, is well under HSE06's, 1.65, but HSE06 can overstate the gaps of such compounds, so either may be the nearer.", "The magnetic cell is twice as large as the crystal's primitive cell. That folds the bands, so the next band can be the same one, brought from another wavevector."], "on_the_method": {"known_error": "We have no test on magnets or on bands as narrow as its electrons', whose masses depend strongly on the functional and the U, and whose real carriers often hop as small polarons."}}, "run_times": {"this_property": ["r²SCAN+U+rVV10 single point with band energies, 5 runs (24 atoms, 54 k-points, spin-polarised): from 52 s (bands at 27 k-points) to 3.0 min (bands at 320 k-points) on 16 vCPUs (Intel Xeon), summing to 12 min.", "BoltzTraP2, band interpolation and Boltzmann transport (24 atoms, 10 bands, 442 irreducible k-points): 5 s on 4 vCPUs (AMD EPYC).", "Together these used 3.2 vCPU-hours."]}}